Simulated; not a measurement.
{"formula": "Ca2Pt3AuGe4", "space_group": "P-4m2", "property": "plasma frequency and Fermi velocity", "method": {"name": "r²SCAN", "program": "The DFT code and BoltzTraP2 26.3.1", "known_error": "In our tests on 28 metals, its plasma frequencies missed the measured ones by 13% in the median and were mostly too high, most of all in the magnets Fe and FeSn, at 1.7 and 2.6 times the measured."}, "notes": ["BoltzTraP2 interpolated the bands from 276 irreducible k-points. The sums over the Fermi surface are at 300 K, without spin–orbit coupling. The plasma frequency is Drude's, unscreened. All electrons are taken to have one mean free path λ, which isn't calculated. Correlations that make electrons heavier are left out."], "values": {"plasma_frequency_eV": 4.82, "rms_fermi_velocity_1e5_m_per_s": 6.7, "resistivity_times_mean_free_path_1e-16_ohm_m2": 14.8, "lowest_plasma_frequency_eV": 2.53, "highest_plasma_frequency_eV": 5.63, "resistivity_times_mean_free_path_along_best_axis_1e-16_ohm_m2": 10.9, "resistivity_times_mean_free_path_along_worst_axis_1e-16_ohm_m2": 53.8}, "structure": {"cell": {"a": 4.366, "c": 10.068}, "sites": [["Ca", "2g", 0, 0.5, 0.2533], ["Pt", "1a", 0, 0, 0], ["Pt", "2g", 0, 0.5, 0.6222], ["Au", "1b", 0.5, 0.5, 0], ["Ge", "1c", 0.5, 0.5, 0.5], ["Ge", "1d", 0, 0, 0.5], ["Ge", "2g", 0, 0.5, 0.8655]], "relaxed_in": "r²SCAN", "starting_structure": "a calculated one from the Alexandria database"}, "ground_state": {"method": "r²SCAN", "program": "dft", "energy_above_hull_meV_per_atom": 21, "magnetic_order": "none"}, "notes_on_the_results": {"notes": ["The plasma frequency is 5.63 eV in the ab plane and 2.53 along c, with a root mean square of 4.82. On their own k-mesh, these sums have 0.38 states per eV and atom at the Fermi level.", "The resistivity times λ is 10.9 × 10⁻¹⁶ Ω m² in the ab plane and 53.8 along c, with a harmonic mean of 14.8."]}, "run_times": {"this_property": ["r²SCAN single point with band energies (10 atoms, 256 k-points, bands at 50 k-points): 35 s on 4 vCPUs (AMD EPYC).", "r²SCAN single point with band energies, 4 runs (10 atoms, 256 k-points): from 15 s (bands at 126 k-points) to 46 s (bands at 320 k-points) on 16 vCPUs (AMD EPYC), summing to 2.1 min.", "BoltzTraP2, band interpolation and Boltzmann transport, 3 runs (10 atoms, 7 bands): from 5 s (50 irreducible k-points) to 7 s (276 irreducible k-points) on 4 vCPUs (Intel Xeon), summing to 19 s.", "Together these used 38 vCPU-minutes."]}}